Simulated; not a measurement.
{"formula": "Li3CeBi2S6", "space_group": "C2/m", "property": "Bader charges", "method": {"name": "r²SCAN, with Bader's analysis of the density", "program": "our DFT code", "known_error": "In our tests on over 100 crystals, our DFT code's and VASP's mean charges of an element differed by 0.01 e in the median, and by about 0.3 e at most, in perchlorates, where our DFT code's match a calculation with all the electrons."}, "notes": ["A Bader charge is not an oxidation state: in a salt it's usually smaller, and in an alloy it also counts how the atoms share the space.", "Our own script averages the atoms' charges, and gives any maximum of the density on a bond between two like atoms of a non-metal or metalloid to those atoms.", "The values leave out spin–orbit coupling.", "The remaining notes are on the crystal's structure and ground state.", "r²SCAN leaves the 4f electron of trivalent Ce at the Fermi level, which can make an insulator a metal. A partly filled 4f shell has several states in r²SCAN, and a calculation can end in one that is up to 0.1 eV per atom above the lowest.", "The ground state leaves out spin–orbit coupling, which may narrow or close its gap.", "r²SCAN can choose the wrong magnetic order, or give one to a crystal that really has none."], "caution": "The crystal's structure or ground state is in some doubt; see the notes after the results.", "values": {"mean_charges_e": {"Li": 0.91, "Ce": 1.87, "Bi": 1.36, "S": -1.22}, "mean_basin_volumes_Å3": {"Li": 4.1, "Ce": 20.1, "Bi": 21.3, "S": 31.4}}, "structure": {"cell": {"a": 6.942, "b": 12.079, "c": 6.677, "beta": 109.67}, "sites": [["Li", "2a", 0, 0, 0], ["Li", "4g", 0, 0.3149, 0], ["Ce", "2d", 0, 0.5, 0.5], ["Bi", "4h", 0, 0.1649, 0.5], ["S", "4i", 0.2449, 0, 0.7582], ["S", "8j", 0.2472, 0.1679, 0.2405]], "relaxed_in": "r²SCAN", "starting_structure": "a calculated one from the Alexandria database"}, "ground_state": {"method": "r²SCAN", "program": "our DFT code", "energy_above_hull_meV_per_atom": 8, "magnetic_order": "ferromagnetic", "kind_of_order_is_decided_in_this_method": false}, "notes_on_the_results": {"notes": ["The remaining notes are on the crystal's structure and ground state.", "The magnetic order is undecided, since the lowest states are too close to rank with confidence.", "The magnetic order is in doubt, since the runs that ranked the orders may have filled the orbitals differently.", "Beside the open 4f shell of trivalent Ce, the gap in r²SCAN usually opens at the 4f levels, and one of this size was typically a third of HSE06's in our tests."]}, "run_times": {"this_property": ["Our DFT code, r²SCAN single point with Bader charges (12 atoms, 135 k-points, spin-polarised): 2.2 min on 16 vCPUs (Intel Xeon)."]}}